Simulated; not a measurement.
{"formula": "CePaAsN2", "space_group": "I4mm", "property": "electric field gradients and quadrupole couplings", "method": {"name": "r²SCAN", "program": "dft", "known_error": "In our tests on 74 crystals, 83 quadrupole couplings of various elements lay typically 10% from the measured ones, and within 25% four times in five, though small ones can be far off."}, "notes": ["The gradients are for atoms at rest. Vzz is the tensor's principal value of largest size. A coupling is the size of eQVzz/h, for the isotope's tabulated quadrupole moment Q (Stone, IAEA, INDC(NDS)-0833, 2021).", "Spin–orbit coupling is left out, which can move the gradients at and beside Ce and Pa. In our tests it moved some heavy elements' by next to nothing, and Bi's in Bi₂Se₃ by over half.", "The remaining notes are on the crystal's structure and ground state.", "Few compounds of Pa have been made, so a missing competing phase is likelier than usual.", "The ground state's two gaps alone don't show whether spin–orbit coupling has inverted the bands.", "With spin–orbit coupling a gap in r²SCAN is usually too narrow, unless the bands are inverted, so it needn't be nearer the real one than the gap without."], "caution": "The crystal's structure or ground state is in some doubt; see the notes after the results.", "values": {"sites": {"Ce": {"Vzz_1e21_V_per_m2": null}, "Pa": {"Vzz_1e21_V_per_m2": null}, "As": {"Vzz_1e21_V_per_m2": -2.84, "asymmetry": 0.0, "Vzz_axis": "along c", "isotope": "75As", "quadrupole_coupling_size_MHz": 21.4, "highest_NQR_line_MHz": 10.7}, "N": {"Vzz_1e21_V_per_m2": -0.72, "asymmetry": 0.28, "isotope": "14N", "quadrupole_coupling_size_MHz": 0.355, "highest_NQR_line_MHz": 0.291}}}, "structure": {"cell": {"a": 3.86, "c": 12.15}, "sites": [["Ce", "2a", 0, 0, 0], ["Pa", "2a", 0, 0, 0.3054], ["As", "2a", 0, 0, 0.6525], ["N", "4b", 0, 0.5, 0.3946]], "relaxed_in": "r²SCAN", "starting_structure": "a calculated one from the Alexandria database"}, "ground_state": {"method": "r²SCAN", "program": "dft", "energy_above_hull_meV_per_atom": 1, "magnetic_order": "none"}, "notes_on_the_results": {"notes": ["In 10²¹ V/m², Vzz comes out as +8.71 (asymmetry 0.00) at Ce and +43.9 (asymmetry 0.00) at Pa. That isn't given as a value, since the f shell may be partly filled, and this calculation can't be relied on for which of its orbitals are filled.", "By Löwdin's projections, As's p orbital along the axis of Vzz holds 1.27 electrons, and the two across it 1.25 each on average. These counts move charge from anions to cations, so they compare only between sites with like neighbours, and to about 0.03 electron. In our tests an imbalance of under 0.2 electron followed the gradient poorly.", "The remaining notes are on the crystal's structure and ground state.", "In r²SCAN, a gap as narrow as this crystal's is often half the real one, or less."]}, "run_times": {"this_property": ["r²SCAN single point with electric field gradients (5 atoms, 400 k-points): 27 s on 4 vCPUs (Intel Xeon).", "r²SCAN single point (5 atoms, 400 k-points): 29 s on 4 vCPUs (Intel Xeon).", "Together these used 3.7 vCPU-minutes."]}}